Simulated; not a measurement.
{"formula": "C10H12O8", "space_group": "P-1", "property": "refractive index and optical absorption", "method": {"name": "r²SCAN+rVV10 by independent particles, moved to HSE06's gap, without excitons, local fields, phonons or spin–orbit coupling", "program": "dft", "known_error": "In our tests on three crystals of molecules or rare-gas atoms the refractive index was 6 to 9% too high, partly because their relaxed cells are denser than the measured ones."}, "notes": ["Local fields, which are strong in a molecule or a molecular ion, would lower the index most along its bonds, and can halve the birefringence, though they hardly changed a carbonate's.", "The onsets rest on HSE06's gap, which is too narrow in such crystals, and leave out excitons, which lower a real edge and so take back much of that error, or reverse it. In our two tests, that gap lay 0.3 and 0.4 eV above the measured edge of absorption.", "Coordinates of k are in the reciprocal axes of the conventional cell.", "The remaining notes are on the crystal's structure and ground state.", "In a crystal of molecules, the gap in r²SCAN+rVV10 was typically 35 to 45% narrower than by G₀W₀ in our tests."], "caution": "Some of these results are doubtful; see the notes after them.", "values": {"refractive_index_at_long_wavelengths": 1.61, "electronic_permittivity": 2.59, "refractive_index_at_589_nm": 1.63, "refractive_index_at_589_nm_by_polarisation": {"at 38° from a": 1.56, "at 21° from c": 1.63, "at 42° from b": 1.71}, "birefringence_at_long_wavelengths": 0.133, "birefringence_at_589_nm": 0.152, "abbe_number": 35, "onset_of_direct_absorption_at_1_per_μm_eV": 4.66, "onset_above_band_gap_eV": 0.11, "onset_of_direct_absorption_at_10_per_μm_eV": 4.71, "direct_absorption_at_589_nm_per_μm": 0, "efficiency_of_an_ideal_solar_cell_0.5_μm_thick_by_direct_absorption_percent": 0.0}, "structure": {"cell": {"a": 4.859, "b": 7.148, "c": 8.566, "alpha": 107.21, "beta": 101.41, "gamma": 92.15}, "sites": [["C", "2i", 0.0745, 0.2875, 0.3159], ["C", "2i", 0.0752, 0.4224, 0.4875], ["C", "2i", 0.2372, 0.3691, 0.6322], ["C", "2i", 0.2784, 0.2246, 0.0825], ["C", "2i", 0.4085, 0.8195, 0.2876], ["H", "2i", 0.0899, 0.2465, -0.0003], ["H", "2i", 0.2806, 0.0695, 0.0721], ["H", "2i", 0.2512, 0.9004, 0.3454], ["H", "2i", 0.3102, 0.6881, 0.186], ["H", "2i", 0.4667, 0.2819, 0.0551], ["H", "2i", 0.4638, 0.086, 0.7558], ["O", "2i", 0.0926, 0.8579, 0.7497], ["O", "2i", 0.2117, 0.4368, 0.7753], ["O", "2i", 0.2805, 0.3406, 0.2527], ["O", "2i", 0.4131, 0.2373, 0.5815]], "relaxed_in": "r²SCAN+rVV10", "starting_structure": "a measured one from the Crystallography Open Database"}, "ground_state": {"method": "r²SCAN+rVV10", "program": "dft", "energy_above_hull_meV_per_atom": 253, "magnetic_order": "none"}, "notes_on_the_results": {"notes": ["Every transition is moved up by 1.26 eV, which makes the least direct gap 4.55 eV, as in HSE06. That is also its band gap.", "The transition across r²SCAN+rVV10's least direct gap, at the zone-boundary point k = (0, 0.5, −0.5), is forbidden or nearly so: its Kane energy 2|p|²/m is under 0.01 eV. The first transition at that point whose mean Kane energy is 1 eV or more lies 1.54 eV higher.", "Some polarisation reaches 1 per μm at 4.65 eV, but from 6.48 to 6.65 eV none does, and only at 6.82 eV do they all. The first polarisation lies at 31° from b and the last at 46° from a, 29° apart. In between, the strongest absorption falls back to 0.00 per μm, at 6.50 eV.", "Up to 12 eV, the mean ε₂, smoothed by 0.1 eV, has 5 peaks, of which the lowest in energy and the most prominent are 1.5 at 4.8 eV, 1.9 at 6.2 eV, 2.1 at 7.8 eV and 1.9 at 10.3 eV.", "A weaker band lies below the main absorption, and the onset at 1 per μm may be either's.", "The remaining notes are on the crystal's structure and ground state.", "Its volume ends 5% smaller than in the measured structure from which it began. The calculation leaves out thermal and zero-point expansion.", "Another structure of this formula, a measured one (COD 2007015) in space group P-1 too, made of separate C₅H₆O₄ molecules, lies 80 meV per atom below the crystal."]}, "run_times": {"this_property": ["HSE06 single point with band energies (30 atoms, 24 k-points, bands at 5 k-points): 15 s on 16 vCPUs (AMD EPYC).", "r²SCAN+rVV10 single point with independent-particle optics (30 atoms, 60 k-points, 30-point k-mesh for the optics, 120 bands, k·p interpolation between the k-points): 21 s on 16 vCPUs (AMD EPYC).", "r²SCAN+rVV10 single point with independent-particle optics (30 atoms, 60 k-points, 1 k-point for the optics, 42 empty bands): 13 s on 16 vCPUs (AMD EPYC).", "Together these used 13 vCPU-minutes."]}}